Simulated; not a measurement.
{"formula": "Pb2AsAt", "space_group": "R-3m", "property": "optical response and colour of a metal", "method": {"name": "r²SCAN+rVV10", "program": "dft", "known_error": "In our tests on 21 metals, its reflectance near 633 nm missed the measured one by 4 percentage points in the median, but by 19 to 28 in copper, TiN and AuAl₂, and in an earlier test by 38 in VN."}, "notes": ["The spectrum is that of independent particles, without local fields or spin–orbit coupling. The free electrons' damping isn't calculated, but taken as 0.1 eV. The transitions between bands are smeared by 0.1 eV, and their lifetimes, which would smooth peaks and dips, are left out.", "A reflectance is a flat surface's at normal incidence, and the colour is that of its mirror reflection in daylight. They and ε are means over polarisations. The film is free-standing and has that mean ε, and the sunlight is AM1.5G. The sphere is far smaller than the wavelength, and a value for a range is a mean over photon energy.", "The remaining notes are on the crystal's structure and ground state.", "Nearly all the compounds of At from which the hull is built are copies of like elements' compounds, so a missing competing phase is likelier than usual.", "Spin–orbit coupling, left out unless a result names it, is strong in At. In our r²SCAN tests it raised four astatides' formation energies by 0.2 eV per At atom, lowered KAtF₄'s by as much, and narrowed the astatides' gaps by up to 0.9 eV."], "caution": "Some of these results are doubtful; see the notes after them.", "structure": {"cell": {"a": 4.42, "c": 23.668}, "sites": [["Pb", "6c", 0, 0, 0.2686], ["As", "3a", 0, 0, 0], ["At", "3b", 0, 0, 0.5]], "relaxed_in": "r²SCAN+rVV10", "starting_structure": "a guess, made by putting other elements into another crystal's structure, with its cell estimated from like compounds, by learned potentials and a fit to DFT's volumes"}, "values": {"unscreened_plasma_energy_of_free_electrons_eV": null, "polarisation_of_plasmon_and_onset": "none, as they are those of the mean ε", "lowest_plasmon_eV": null, "interband_onset_eV": null, "reflectance_percent": {"450 nm": 65, "550 nm": 57, "633 nm": 54, "650 nm": 53}, "permittivity_at_633_nm": {"ε1": 27, "ε2": 26}, "interband_ε2": {"0.5 eV": 2.1, "0.75 eV": 3.9, "1 eV": 5.8, "1.25 eV": 9.2, "1.5 eV": 12, "2 eV": 27, "3 eV": 26, "5 eV": 4.0}, "colour_CIELAB": {"L*": 80, "a*": 1, "b*": -6, "C*": 6}, "sunlight_absorbed_by_an_opaque_piece_percent": 48, "daylight_through_a_10_nm_film_percent": 12, "width_of_hyperbolic_range_eV": 0.0, "absorption_of_a_small_sphere_in_water_um2_per_um3": {"400 to 700 nm": 6.4, "700 to 1350 nm": 1.5}, "mean_interband_ε2_from_800_to_2500_nm": 6.7}, "ground_state": {"method": "r²SCAN+rVV10", "program": "dft", "energy_above_hull_meV_per_atom": 0, "magnetic_order": "none"}, "notes_on_the_results": {"notes": ["In this method it is a semimetal, whose few free carriers depend on how the Fermi level is smeared. Their plasma energy comes out about 0.9 eV (0.9 across c and 0.7 along c), which is too rough to count as a value, and the plasmon gets none either.", "Up to 8 eV, the mean ε₂ of the transitions between bands has local peaks of 39 at 2.7 eV and 4.0 at 7.4 eV. It is already over 1 at 0.3 eV, the lowest energy that is looked at, so no onset is given.", "At 633 nm, depending on the polarisation, it reflects 57% across c and 48% along c, a contrast of 10 points by the unrounded values.", "The absorption of a small sphere of it in water has no strong, clear peak between 0.5 and 5 eV, but rises to 149 μm² per μm³ by 5 eV. The sphere's plasmon needs ε₁ near −3.5 and a small ε₂.", "From 6.36 eV to 6.95 eV, ε₁ is negative for one polarisation and positive for another, and that is the widest of several such stretches. But to count as hyperbolic it has to be larger in size than ε₂ in both, and no such range is 0.05 eV wide. Within that stretch it comes nearest at 6.76 eV, where ε is 1.9 + 2.8i across c and −1.1 + 1.6i along c.", "The remaining notes are on the crystal's structure and ground state.", "Spin–orbit coupling takes the ground state's density of states at the Fermi level from 0.05 to 0.07 per eV per atom."]}, "run_times": {"this_property": ["r²SCAN+rVV10 single point with independent-particle optics (4 atoms, 500 k-points, 37 empty bands, k·p interpolation between the k-points): 17 min on 4 vCPUs (Intel Xeon)."]}}